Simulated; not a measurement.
{"formula": "AlGeBr5", "space_group": "Cc", "property": "refractive index and optical absorption", "method": {"name": "r²SCAN+rVV10 by independent particles, moved to HSE06's gap, without excitons, local fields, phonons or spin–orbit coupling", "program": "dft", "known_error": "In our tests on 54 crystals with direct gaps over 1.2 eV, it missed the refractive index measured below the gap by 3% on average, while Abbe numbers were about a quarter too high, and absorption near the edge was often only half the measured."}, "notes": ["The onsets share the error of HSE06's gap. In our tests on 31 oxides and halides of Zn, Cd, Ga, In, Ge, Sn or Sb, HSE06's gap was nearly always narrower than the measured one, by 0.55 eV on average.", "The remaining notes are on the crystal's structure and ground state.", "The gap of a halide in r²SCAN+rVV10 is typically 25 to 35% too narrow, by our tests."], "caution": "The crystal's structure or ground state is in some doubt; see the notes after the results.", "values": {"refractive_index_at_long_wavelengths": 1.96, "electronic_permittivity": 3.86, "refractive_index_at_589_nm": 2.05, "refractive_index_at_589_nm_by_polarisation": {"at 58° from c": 2.0, "along b": 2.04, "at 31° from a": 2.1}, "birefringence_at_long_wavelengths": 0.065, "birefringence_at_589_nm": 0.096, "abbe_number": 16, "onset_of_direct_absorption_at_1_per_μm_eV": 3.68, "onset_above_band_gap_eV": 0.06, "onset_of_direct_absorption_at_10_per_μm_eV": 4.03, "direct_absorption_at_589_nm_per_μm": 0, "efficiency_of_an_ideal_solar_cell_0.5_μm_thick_by_direct_absorption_percent": 0.6}, "structure": {"cell": {"a": 11.198, "b": 9.168, "c": 10.116, "beta": 116.74}, "sites": [["Al", "4a", 0, 0.1879, 0], ["Ge", "4a", 0.2522, 0.2087, 0.7304], ["Br", "4a", 0.0852, 0.3001, 0.5077], ["Br", "4a", 0.1273, 0.3124, 0.9101], ["Br", "4a", 0.1442, 0.0614, 0.2156], ["Br", "4a", 0.3382, 0.4479, 0.3204], ["Br", "4a", 0.4198, 0.1231, 0.5941]], "relaxed_in": "r²SCAN+rVV10", "starting_structure": "a calculated one from the Alexandria database"}, "ground_state": {"method": "r²SCAN+rVV10", "program": "dft", "energy_above_hull_meV_per_atom": 51, "magnetic_order": "none"}, "notes_on_the_results": {"notes": ["Every transition is moved up by 0.53 eV, which makes the least direct gap 3.65 eV, as in HSE06. The band gap in HSE06 is 3.62 eV, and without phonons nothing is absorbed between the two.", "The transition across r²SCAN+rVV10's least direct gap, at Γ, is allowed: its Kane energy 2|p|²/m is 1.05 eV, as a mean over polarisations.", "Some polarisation reaches 1 per μm at 3.65 eV, and at 4.02 eV all of them do, a spread of 0.37 eV. The first polarisation lies at 30° from c and the last at 57° from c, 87° apart.", "Up to 11 eV, the mean ε₂, smoothed by 0.1 eV, has peaks of 3.6 at 4.4 eV and 4.7 at 5.1 eV.", "The remaining notes are on the crystal's structure and ground state.", "The crystal's relaxation moved far from the starting structure."]}, "run_times": {"this_property": ["HSE06 single point with band energies (14 atoms, 12 k-points, bands at 4 k-points): 18 s on 16 vCPUs (AMD EPYC).", "r²SCAN+rVV10 single point with independent-particle optics (14 atoms, 36 k-points, 18-point k-mesh for the optics, 132 bands, k·p interpolation between the k-points): 2.0 min on 4 vCPUs (Intel Xeon).", "r²SCAN+rVV10 single point with independent-particle optics (14 atoms, 36 k-points, 1 k-point for the optics, 33 empty bands): 2.1 min on 4 vCPUs (Intel Xeon).", "Together these used 21 vCPU-minutes."]}}